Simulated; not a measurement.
{"formula": "Ca7Mg2N6", "space_group": "C2/m", "property": "dielectric response", "method": {"name": "r²SCAN perturbation theory, at 0 K", "program": "dft", "known_error": "In our tests against measurements, in r²SCAN, electronic permittivities of main-group and closed-shell compounds were typically 4% too high (65 crystals), and static ones from 20 to 40 were 16% off (20, mostly measured at room temperature)."}, "notes": ["The indices and the reflectance, at normal incidence, hold well below the gap and above the vibrations, and the polarisability is by Clausius and Mossotti's relation. A single permittivity is a mean over directions, and the single index and the reflectance follow from the mean electronic permittivity. The principal indices are listed lowest first, and the birefringence is their spread.", "Tensors have x along a and y in the plane of a and b, and a Born tensor is that of the atom at its site's listed position, with a row for each direction of the field. An element's sites are numbered in the structure's order.", "The listed frequencies are harmonic, at Γ and transverse, with each degenerate set given once. Stability away from Γ wasn't calculated.", "The remaining notes are on the crystal's structure and ground state.", "The gap in r²SCAN is typically 20 to 30% too narrow, by our tests."], "caution": "Some of these results are doubtful; see the notes after them.", "structure": {"cell": {"a": 6.076, "b": 12.546, "c": 6.393, "beta": 94.23}, "sites": [["Ca", "2a", 0, 0, 0], ["Ca", "4h", 0, 0.123, 0.5], ["Ca", "8j", 0.1515, 0.328, 0.8261], ["Mg", "4i", 0.3786, 0, 0.6721], ["N", "4i", 0.2568, 0, 0.3416], ["N", "8j", 0.2412, 0.3554, 0.1966]], "relaxed_in": "r²SCAN", "starting_structure": "a calculated one from the Alexandria database"}, "values": {"static_permittivity": 20.2, "electronic_permittivity": 5.68, "ionic_permittivity": 14.5, "refractive_index": 2.38, "principal_refractive_indices": [2.309, 2.362, 2.477], "birefringence": 0.168, "reflectance_below_the_gap": 0.167, "electronic_polarisability_Å3_per_formula_unit": 35.4, "static_permittivity_tensor": [[21.7, 0, -5.5], [0, 20.4, 0], [-5.5, 0, 18.5]], "electronic_permittivity_tensor": [[5.84, 0, -0.28], [0, 5.33, 0], [-0.28, 0, 5.88]], "born_charges_e": [{"site": "Ca1", "mean": 2.33, "tensor": [[2.2, 0, -0.23], [0, 2.19, 0], [-0.27, 0, 2.59]]}, {"site": "Ca2", "mean": 2.09, "tensor": [[2.17, 0, 0.15], [0, 1.98, 0], [-0.04, 0, 2.13]]}, {"site": "Ca3", "mean": 1.97, "tensor": [[2.02, -0.08, 0.04], [-0.07, 1.87, -0.33], [0.13, -0.16, 2.02]]}, {"site": "Mg", "mean": 1.67, "tensor": [[1.8, 0, 0.08], [0, 1.7, 0], [0.09, 0, 1.52]]}, {"site": "N1", "mean": -2.9, "tensor": [[-3.04, 0, 0.1], [0, -2.73, 0], [0.12, 0, -2.92]]}, {"site": "N2", "mean": -2.99, "tensor": [[-3.04, -0.08, -0.15], [-0.06, -2.9, -0.09], [-0.15, -0.2, -3.03]]}], "infrared_active_frequencies_cm-1": [78, 82, 150, 176, 190, 213, 222, 253, 275, 281, 313, 318, 333, 364, 380, 390, 426, 432, 445, 466, 467], "permittivity_that_each_adds": [3.05, 2.81, 0.33, 0.04, 1.3, 0.47, 0.13, 0.11, 0.0, 0.22, 0.24, 1.54, 0.54, 1.48, 0.48, 0.56, 0.24, 0.88, 0.01, 0.02, 0.06], "other_optical_frequencies_cm-1": [104, 160, 175, 192, 201, 238, 250, 257, 275, 285, 301, 339, 354, 365, 368, 377, 378, 431, 470, 476, 530], "highest_polar_longitudinal_frequency_cm-1": 569}, "ground_state": {"method": "r²SCAN", "program": "dft", "energy_above_hull_meV_per_atom": 81, "magnetic_order": "none"}, "notes_on_the_results": {"notes": ["The k-mesh may be coarse for the vibrations. It wasn't refined further, since a small error in their forces would change the static permittivity by under 4%.", "Of the 14.5 that the ions add to the mean permittivity, 3.05 comes from the vibration at 78 cm⁻¹ (kinetic energy 87% Ca), 2.81 from that at 82 cm⁻¹ (77% Ca and 18% N) and 1.54 from that at 318 cm⁻¹ (56% N, 30% Ca and 14% Mg). The polar vibrations' mean frequency, weighted by what each adds and taken over inverse squares, is 118 cm⁻¹.", "The lowest optical vibration's kinetic energy is 87% Ca, and the highest one's 95% N.", "The structure's symmetry forbids piezoelectricity."]}, "run_times": {"this_property": ["r²SCAN DFPT Γ-point phonons, permittivity and Born charges with their ground state (15 atoms, 81 k-points, further k-points of its own for the field's response): 3.3 min on 16 vCPUs (Intel Xeon)."]}}